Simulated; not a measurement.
{"formula": "RbC4O3SF9", "space_group": "P2_1/c", "property": "one free layer's structure and bands, and the energy to peel it off the crystal", "method": {"name": "r²SCAN+rVV10, with HSE06 for the gap that is marked so", "program": "dft", "known_error": "In our tests its exfoliation energies lay within the wide scatter of measurements for three crystals and 35% under the one measurement for a fourth, the gaps of 11 monolayers were on average a fifth narrower than tunnelling spectra give on a substrate (which itself narrows them), and the ionisation energies of three dichalcogenides were within 0.15 eV of the usual values on a substrate, so that with the narrow gaps their affinities came out 0.4 to 0.6 eV too large, while wide-gap BN's ionisation energy was 1.5 eV too small. Those tests were all without HSE06."}, "notes": ["X lies along the layer's a, and Y along its b.", "The layer's values leave out spin–orbit coupling.", "The shortest contact between the crystal's layers is F–F.", "The layer was relaxed with about 14 Å of vacuum between its images, keeping its symmetry, and wasn't tested for distortions or unstable vibrations. Its cell is converged to about 0.3% by its stress, with any steps made between relaxations in fixed cells.", "The space group and the ground state are the bulk crystal's, as are the sizes of the errors in the later notes, though their warnings about the method hold for the layer too.", "The remaining notes are on the crystal's structure and ground state.", "The gap of a halide in r²SCAN+rVV10 is typically 25 to 35% too narrow, by our tests."], "caution": "Some of these results are doubtful; see the notes after them.", "values": {"exfoliation_energy_meV_per_Å2": 10.9, "exfoliation_energy_meV_per_atom": 9, "layer_band_gap_eV": 6.32, "layer_gap_is_direct": null, "layer_least_direct_gap_eV": 6.32, "layer_least_direct_gap_at": "X", "layer_band_gap_hse06_eV": 7.6, "layer_ionisation_energy_eV": 7.46, "layer_electron_affinity_eV": 1.14, "layer_magnetic_order": "none", "layer_thickness_between_outermost_nuclei_Å": 16.12, "layer_strain_when_freed_percent": {"least": -0.3, "greatest": 0.4}, "layer_spacing_in_the_crystal_Å": 16.33, "shortest_contact_between_layers_Å": 2.8}, "structure": {"free_layer": {"layer_group_in_its_standard_setting": "p2_111", "cell": {"a": 4.936, "b": 5.76, "gamma": 90.0}, "columns": ["element", "x", "y", "height_Å"], "atoms": [["Rb", 0.1032, 0.9976, -1.24], ["Rb", 0.8969, 0.4976, 1.24], ["C", 0.4208, 0.8307, -6.862], ["C", 0.406, 0.6144, -5.936], ["C", 0.4676, 0.6671, -4.44], ["C", 0.5331, 0.4482, -3.596], ["C", 0.4669, 0.9482, 3.596], ["C", 0.5324, 0.1671, 4.44], ["C", 0.594, 0.1144, 5.936], ["C", 0.5792, 0.3307, 6.862], ["O", 0.2118, 0.4966, -1.511], ["O", 0.6384, 0.7112, -1.505], ["O", 0.636, 0.2871, -1.235], ["O", 0.364, 0.7871, 1.235], ["O", 0.3616, 0.2112, 1.505], ["O", 0.7882, 0.9966, 1.511], ["S", 0.5021, 0.4924, -1.76], ["S", 0.4979, 0.9924, 1.76], ["F", 0.3249, 0.7733, -8.062], ["F", 0.6751, 0.9038, -7.0], ["F", 0.5848, 0.457, -6.395], ["F", 0.2704, 0.0026, -6.364], ["F", 0.1544, 0.5268, -6.032], ["F", 0.6792, 0.814, -4.369], ["F", 0.3621, 0.2744, -3.941], ["F", 0.2473, 0.7735, -3.916], ["F", 0.7877, 0.3799, -3.868], ["F", 0.2123, 0.8799, 3.868], ["F", 0.7527, 0.2735, 3.916], ["F", 0.6379, 0.7744, 3.941], ["F", 0.3208, 0.314, 4.369], ["F", 0.8456, 0.0268, 6.032], ["F", 0.7296, 0.5026, 6.364], ["F", 0.4152, 0.957, 6.395], ["F", 0.3249, 0.4038, 7.0], ["F", 0.6751, 0.2733, 8.062]], "relaxed_in": "r²SCAN+rVV10"}, "bulk_crystal": {"cell": {"a": 4.917, "b": 5.778, "c": 32.759, "beta": 94.52}, "sites": [["Rb", "4e", 0.0822, 0.4619, 0.2122], ["C", "4e", 0.302, 0.2111, 0.5398], ["C", "4e", 0.296, 0.0752, 0.0685], ["C", "4e", 0.3901, 0.1287, 0.114], ["C", "4e", 0.4687, 0.5894, 0.6399], ["O", "4e", 0.1848, 0.5388, 0.7042], ["O", "4e", 0.3852, 0.248, 0.7878], ["O", "4e", 0.3871, 0.6746, 0.2965], ["S", "4e", 0.4714, 0.5435, 0.6961], ["F", "4e", 0.0387, 0.5043, 0.5666], ["F", "4e", 0.178, 0.0315, 0.5559], ["F", "4e", 0.1714, 0.2365, 0.0039], ["F", "4e", 0.1823, 0.2388, 0.1306], ["F", "4e", 0.2887, 0.7614, 0.6298], ["F", "4e", 0.282, 0.1601, 0.8688], ["F", "4e", 0.3938, 0.7278, 0.8847], ["F", "4e", 0.4417, 0.6534, 0.9662], ["F", "4e", 0.4591, 0.5877, 0.5541]], "relaxed_in": "r²SCAN+rVV10", "starting_structure": "a measured one from the Crystallography Open Database"}}, "ground_state": {"method": "r²SCAN+rVV10", "program": "dft", "energy_above_hull_meV_per_atom": 146, "magnetic_order": "none"}, "notes_on_the_results": {"notes": ["The layer's gap comes out indirect, with its valence top at X and its conduction bottom at Y, but by under 0.1 eV, too little for the method to settle.", "In HSE06, by the DFT code, at the same positions and without spin–orbit coupling, the layer's gap is 7.60 eV, direct or nearly so. The crystal's gap in HSE06 is 7.58 eV."]}, "run_times": {"this_property": ["r²SCAN+rVV10 single point, 8 runs (20 k-points): from 12 s (72 atoms) to 23 s (36 atoms, cell with vacuum) on 16 vCPUs, summing to 2.5 min.", "r²SCAN+rVV10 relaxation in a fixed cell, 4 runs (36 atoms, 20 k-points, cell with vacuum): from 32 s (10 steps) to 48 s (8 steps) on 16 vCPUs (AMD EPYC), summing to 2.5 min.", "r²SCAN+rVV10 single point with band energies, 2 runs (36 atoms, 20 k-points, cell with vacuum): 39 s (bands at 31 k-points) and 46 s (bands at 46 k-points) on 16 vCPUs (AMD EPYC).", "HSE06 single point with band energies, 2 runs (12 k-points): 39 s (36 atoms, bands at 2 k-points, cell with vacuum) and 42 s (72 atoms, bands at 3 k-points) on 32 vCPUs (AMD EPYC).", "Together these used 2.4 vCPU-hours."]}}